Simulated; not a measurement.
{"film": "amorphous In–Zn oxide (In:Zn = 5:1)", "defect": "an oxygen vacancy", "series": "Oxygen vacancies in amorphous In–Zn oxide (In:Zn = 5:1), from site to site", "method": "Plane-wave PAW DFT in our DFT code, at the one k-point (¼, ¼, ¼) and at the film's own fixed lattice. r²SCAN found the structures, with the middle of a smooth cutoff at 330 eV in the searches and then at 540 eV. HSE06, DD-PBE0 and HISS are single points at those structures, at 510 eV. DD-PBE0 has 1/ε∞ = 0.244 of exact exchange, by the film's calculated ε∞, and HISS is a double range-separated hybrid. An even number of electrons was relaxed without spin, and then tested for a lower magnetic state in r²SCAN, but in the hybrids only at saddles with a narrow gap. \"HSE06, relaxed\" is no single point, but has each structure converged again in HSE06. At each charge DFT relaxed starting structures about the site, and for a full shell that stayed there a learned potential proposed more. The lowest form at the site was taken, which needn't be the lowest in the cell. Where hops were searched, it then settled, step by step, into any lower minimum that it reaches with its electrons kept, either over less than 0.2 eV or, if that minimum is no hop away, by a way no higher than its lowest hop. Values are for the settled form unless they say otherwise. A vacancy lies at that O site of the perfect film which is left over when all O are matched to those by the least movement, so it can move while trapped electrons stay on some of the same metals. An ionised one often settles at another site, and its main level then includes that move. Annealing, which wasn't done, would let an ionised one find lower sites and the glass close up further about it, and so raise its levels. A formation energy has the Fermi level at the conduction edge, counts O from ½O₂ and H from ½H₂ at rest, and has Kumagai and Oba's correction for a charge's images. A level (q/q′) is the Fermi level at which those charges tie. Levels are counted from the same method's conduction edge in the perfect cell, with its atoms at rest, so a negative one is in the gap and a positive one in the band. That edge is at Γ, from a 2×2×2 mesh. Electrons that spread over more than a quarter of the atoms are the band's, and give no value. Atoms' shares and charges, lengths and harmonic wavenumbers are r²SCAN's. A free energy adds the ideal gas and three modes for each atom that comes or goes, and no other change in the film's vibrations or edges. To see whether the glass itself had relaxed, each full shell's form was undone, with any missing O put back in the best of up to 25 holes. A form one hop away wasn't, and may include such a gain. It's the end of one of the lowest few hops, and others may end lower. In, Ga and Zn count as bonded to O within 2.65, 2.35 and 2.5 Å, and to H within 2.45, 2.2 and 2.25. A bond to O is broken or made if it passes that by 0.15 Å on both sides. Coordinates are in Å from the O, the vacant site, the H or the middle of two H.", "film's_making": "The film is modelled by 7 cubic, periodic and stoichiometric cells of 174 atoms, with no surface and no hydrogen of their own. A learned potential cooled each from a melt, at 30 K/ps from 1,900 to 700 K, at no pressure. Most compositions were cooled more slowly, but those like this one then tend to crystallise. 1 more of this film's cells was dropped for beginning to crystallise. r²SCAN relaxed the cells to zero pressure, though a cube keeps a shear stress of about 1 GPa, and aged them: it put a vacancy (neutral, and +2) or a proton at each O, or a hydride beside each metal atom, relaxed, undid that and relaxed again, and kept any form that was over 0.04 eV lower with no O–O or metal–metal bond. A wider search can still find lower ones. A sputtered or ALD film isn't made so, and its structure may differ.", "known_errors": "At 34 sites r²SCAN's search was repeated with twice the effort and another seed. Of their 60 forms, 49 kept their energy within 0.05 eV. Seven came out lower, by up to 0.4 eV (about 30% of r²SCAN's gap), and four higher, by up to 0.75. Forms in five compositions were relaxed again in cells eight times as large, in r²SCAN at the lower cutoff and with no new search. Some bare vacancies then gave their electrons to the band, and fell by 0.4 to 1.5 eV (30% of r²SCAN's gap or more), so the small cell can hold forms that a film wouldn't. They were all three neutral ones whose filled level lay within 0.3 eV of the conduction edge, three of 13 from there to 0.7, and seven of nine at +1 within 0.6, but none of 13 deeper forms. With electrons kept at the defect, 39 levels moved by 0.05 eV (root mean square; 4% of that gap), and 81 formation energies by 0.06, but 20 others, in which more than five atoms move over 0.5 Å, by 0.18 (15%). At the same structures, 16 r²SCAN levels differed in VASP by 0.04 eV, and 40 formation energies by 0.07 (root mean squares; 3 and 5% of the gap). From each method's conduction edge, 29 levels lay on average 0.57 eV higher in r²SCAN than in the RPA with G₀W₀'s edge, and 0.40 higher in HSE06 (19 and 14% of G₀W₀'s gap). DD-PBE0's and HISS's differed from the RPA's by 2 and 5% of it (root mean squares), though their gaps are 17% wider. Where the ionised vacancy barely stays at its site, how far it settles depends on the search. ", "lab_check": "We found no measured thermodynamic level or formation energy of this defect in an amorphous film, so those and their trends with composition are unchecked. In crystalline ZnO, each method makes the vacancy deep, with no stable +1 charge, as is observed. Its filled level's depth there was 32% (1.0 eV) less than its absorption peak's energy in HSE06, which misses our bar of 0.8 eV, and 9 to 11% less in DD-PBE0 and HISS. With no bar set, 53 neutral vacancies' filled levels in amorphous InGaZnO₄ were compared with the mean optical depths of states in two sorts of transistor, which were put down to vacancies only by comparison with DFT. On average HSE06's were 17 and 31% too shallow, DD-PBE0's 36 and 13% too deep, and HISS's within 15%. HSE06's gap of amorphous InGaZnO₄ is 21% under measured ones, and DD-PBE0's and HISS's are 8 to 9% over.", "cell": {"atoms": "In60 Zn12 O102", "side_Å": 13.26, "film's_density_g/cm³": 6.63}, "site": "cell 7, site 101 (In3), an O that was chosen at random, apart from its cell's others, but its defect then led to a lower form of the cell, in which it needn't be a typical one", "that_O_in_the_perfect_film": {"its_metals_(and_how_many_O_each_has)": "In at 2.04 Å (5 O), In at 2.07 Å (5 O), In at 2.09 Å (5 O)", "Bader_charge_e": -1.29, "electron's_potential_energy_over_the_mean_at_O_eV": -0.31, "atoms_within_3.5_Å_xyz": "O 0.00 0.00 0.00; In -1.22 -1.21 -1.10; In -0.30 2.03 -0.25; In 1.28 -0.69 1.50; O 2.04 1.13 2.05; O 0.26 2.01 -2.39; O 2.52 -1.86 0.35; O -2.43 1.99 -0.60; O 0.17 -1.91 2.67; O -1.79 -2.75 0.49; O -3.25 -0.67 -0.90; O -0.21 -2.93 -1.82"}, "cell's_gap_eV": {"r²SCAN": 0.75, "HSE06": 1.77, "DD-PBE0": 2.4, "HISS": 2.64, "HSE06, relaxed": 1.85}, "calculated_static_permittivity_in_the_correction": 15.4, "charges": [{"charge": "+2", "starting_structures": "23, of which 22 went to another place or bonding", "has_settled_at_another_O_site": {"its_metals_(and_how_many_O_each_has)": "In at 2.12 Å (6 O), In at 2.18 Å (6 O), In at 2.20 Å (6 O), In at 2.36 Å (6 O)", "Bader_charge_e": -1.31, "electron's_potential_energy_over_the_mean_at_O_eV": 0.4}, "from_the_chosen_site_Å": 5.67, "film's_change": {"furthest_move": "O by 3.85 Å", "move_over_0.5_Å": "4 O and 1 In", "bonds_broken": "6 In–O", "bonds_made": "4 In–O"}, "atoms_within_3.5_Å_xyz": "O 1.07 0.15 -0.95; In -0.58 -0.92 -1.89; In 1.59 -1.56 0.14; O -2.19 -0.62 -0.53; In -1.94 1.14 0.68; In 1.47 1.90 0.17; O -0.37 2.37 0.99; O 1.77 -0.41 1.88; In -0.08 -1.01 2.79; O -1.98 -0.34 2.20; O 0.67 -2.65 -1.33; O -1.40 0.99 -2.54; O 0.23 -2.77 1.55", "formation_energy_eV": {"r²SCAN": 1.12, "HSE06": 1.07, "DD-PBE0": 1.64, "HISS": 2.03, "HSE06, relaxed": 1.12}, "of_which_the_images'_correction_in_r²SCAN_eV": 0.3, "formation_energy_at_the_chosen_site,_before_it_settles_eV": {"r²SCAN": 3.36, "HSE06": 3.45, "DD-PBE0": 4.02, "HISS": 4.5, "HSE06, relaxed": 3.51}}, {"charge": "+1", "starting_structures": "3, of which 2 gave electrons to the conduction band and 1 trapped their charge elsewhere in the film", "no_form": "r²SCAN found none here, and the hybrids weren't tried."}, {"charge": "0", "starting_structures": "28, of which 6 gave electrons to the conduction band", "trapped_electrons": {"in_a_bond_whose_level_is_mixed_with_r²SCAN's_highest_valence_state,_or_lies_under_it": "In with 4 O (and gains 0.37 e), In with 3 O (and gains 0.71 e)", "closest_of_those_metals": "In–In at 2.88 Å, against 3.60 in the perfect film"}, "film's_change": {"furthest_move": "O by 1.22 Å", "move_over_0.5_Å": "3 O", "bonds_broken": "5 In–O", "bonds_made": "2 In–O"}, "atoms_within_3.5_Å_xyz": "In 1.02 -0.61 1.14; In 0.00 1.72 -0.19; In -1.20 -1.11 -1.15; O -2.00 0.86 -0.53; O 2.02 1.01 2.04; O 0.30 1.99 -2.36; O 0.20 -1.73 2.64; O 2.56 -1.82 0.40; O -1.70 -2.68 0.55; O -0.21 3.03 1.51; O -0.17 -2.89 -1.82; O -1.46 -0.36 -3.16", "trapped_electrons'_Kohn–Sham_level_eV": {"HSE06": -1.38, "DD-PBE0": -1.99, "HISS": -1.98, "HSE06, relaxed": -1.39}, "formation_energy_eV": {"r²SCAN": 3.31, "HSE06": 3.03, "DD-PBE0": 3.04, "HISS": 3.42, "HSE06, relaxed": 3.0}, "a_lower_form_one_hop_away": {"hop": "the vacancy moves", "barrier_in_r²SCAN_eV": 1.63, "formation_energy_eV": {"r²SCAN": 3.01, "HSE06": 2.86, "DD-PBE0": 2.86, "HISS": 3.35, "HSE06, relaxed": 2.86}}}], "level_(+2/0)_from_the_conduction_edge_eV": {"r²SCAN": 1.1, "HSE06": 0.98, "DD-PBE0": 0.7, "HISS": 0.69, "HSE06, relaxed": 0.94}, "that_level_with_the_lower_forms_one_hop_away_eV": {"r²SCAN": 0.95, "HSE06": 0.9, "DD-PBE0": 0.61, "HISS": 0.66, "HSE06, relaxed": 0.87}, "stable_charge_at_the_conduction_edge,_before_any_hop": {"r²SCAN": "+2", "HSE06": "+2", "DD-PBE0": "+2", "HISS": "+2", "HSE06, relaxed": "+2"}, "those_methods_agree_on_it": true, "levels_with_every_charge_at_the_chosen_site_eV": {"(+2/0)": {"r²SCAN": -0.03, "HSE06": -0.21, "DD-PBE0": -0.49, "HISS": -0.54, "HSE06, relaxed": -0.25}}, "notes": ["Adding this defect and undoing it lowered the cell by 0.81 eV in r²SCAN, so the search began again from the lower cell, in which the chosen O may have moved, and all values are counted from that.", "At charge +2, a plain relaxation, as the O left it, took the vacancy to another site, and lower than its form at the chosen site settled, so it settled from there instead."], "note_on_the_runs": "A run of rough relaxations has up to four, with the time of all and the steps of the longest.", "run_times": ["rough r²SCAN relaxations of a search, in our DFT code, 68 runs (173 to 174 atoms): 30 to 697 s each on 8 vCPUs (AMD EPYC, Intel Xeon).", "relaxations with a learned potential, and not DFT, 5 runs (173 atoms): 5 to 10 s each on one shared H100.", "r²SCAN relaxation and single point, in our DFT code, 7 runs (173 to 174 atoms): 201 to 411 s each on 8 vCPUs (AMD EPYC, Intel Xeon).", "rough r²SCAN relaxations of a search, in our DFT code, 52 runs (173 to 174 atoms): 71 to 3,536 s each on 4 vCPUs (AMD EPYC, Intel Xeon).", "single points in HSE06, DD-PBE0, HISS, with the search for lower states, in our DFT code, 3 runs (173 to 174 atoms): 39 to 67 s each on one H100.", "HSE06 relaxation and single point, in our DFT code, 3 runs (173 to 174 atoms): 23 to 32 s each on one H100.", "single points in HSE06, DD-PBE0, HISS, with the search for lower states, in our DFT code (173 atoms): 1,993 s on 16 vCPUs (Intel Xeon).", "HSE06 relaxation and single point, in our DFT code (173 atoms): 480 s on 16 vCPUs (AMD EPYC).", "the molecule O₂ in each method, in our DFT code (2 atoms): 76 s on one H200.", "r²SCAN force constants by finite differences, in our DFT code (174 atoms): 238 s on 8 vCPUs (AMD EPYC).", "rough r²SCAN relaxations of a search, in our DFT code (174 atoms): 8 s on one H200.", "single points in r²SCAN, HSE06, DD-PBE0, HISS, with the search for lower states, in our DFT code (174 atoms): 142 s on one H100.", "single points in HSE06, with the search for lower states, in our DFT code (174 atoms): 42 s on one H100.", "r²SCAN relaxation and single point, in our DFT code (174 atoms): 17 s on one H200."]}